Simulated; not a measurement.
{"formula": "C18H16N2O", "space_group": "P-1", "property": "orbital make-up of the electronic states", "method": {"name": "r²SCAN+rVV10, with Löwdin's projections of the states", "program": "our DFT code", "known_error": "In our tests on 61 crystals, our DFT code and VASP agreed within 0.05 eV on a centre and 1 point on a share nine times in ten, but another choice of orbitals often changes a share by 10 to 60% of itself, and typically moves a centre by 0.1 eV, or by 0.3 for an early metal's d and 0.7 for a metal's p."}, "notes": ["Our DFT code projects the states on free atoms' orbitals, made orthogonal by Löwdin's method, and our own script averages over energy, so counts and shares are approximate.", "A shell's centre is the mean energy of the middle 80% of its filled states, over all its element's atoms, and its marks are the means around their 10% and 90% points. Its count includes its share of the bonds, so a formally empty shell has one too.", "What a shell has below the lowest energy that is counted, as in the 2s bands of N, O and F, is left out, so its count can be short.", "Energies are from the valence-band top, and states are counted down to −12 eV. A shell may have gaps between its marks, so its centre is a mean and needn't be a level. Weight in a distant band can pull a mark far out, and the centre too.", "The shares of the highest filled and the lowest empty state are means over any states that are degenerate with them. Those within 0.3 eV can differ, since a flatter band nearby can outweigh that state.", "The rest of the states lies in shells that aren't named, such as most elements' outer s, or in no orbital, as between the atoms.", "The remaining notes are on the crystal's structure and ground state.", "In a crystal of molecules, the gap in r²SCAN+rVV10 was typically 35 to 45% narrower than by G₀W₀ in our tests."], "structure": {"cell": {"a": 8.883, "b": 9.086, "c": 9.54, "alpha": 84.98, "beta": 71.24, "gamma": 65.11}, "sites": [["C", "2i", 0.016, 0.2363, 0.186], ["C", "2i", 0.0559, 0.1629, 0.3106], ["C", "2i", 0.0855, 0.8187, 0.1417], ["C", "2i", 0.1501, 0.2465, 0.0661], ["C", "2i", 0.1506, 0.5802, 0.2591], ["C", "2i", 0.2296, 0.0957, 0.3111], ["C", "2i", 0.2597, 0.7956, 0.0914], ["C", "2i", 0.2708, 0.0102, 0.4389], ["C", "2i", 0.2691, 0.396, 0.5254], ["C", "2i", 0.3284, 0.5477, 0.2197], ["C", "2i", 0.3178, 0.3723, 0.6674], ["C", "2i", 0.3533, 0.1174, 0.1852], ["C", "2i", 0.3827, 0.6577, 0.1293], ["C", "2i", 0.4211, 0.8855, 0.4451], ["C", "2i", 0.4183, 0.8192, 0.5943], ["C", "2i", 0.4178, 0.1925, 0.6849], ["C", "2i", 0.4302, 0.3311, 0.3933], ["C", "2i", 0.4541, 0.4038, 0.2632], ["H", "2i", 0.016, 0.073, 0.882], ["H", "2i", 0.0456, 0.8478, 0.5941], ["H", "2i", 0.116, 0.7178, 0.819], ["H", "2i", 0.124, 0.3004, 0.9655], ["H", "2i", 0.1043, 0.4925, 0.3199], ["H", "2i", 0.1639, 0.0477, 0.5431], ["H", "2i", 0.187, 0.3312, 0.5327], ["H", "2i", 0.1911, 0.5243, 0.5143], ["H", "2i", 0.1989, 0.4222, 0.7621], ["H", "2i", 0.2979, 0.8838, 0.0236], ["H", "2i", 0.3292, 0.1333, 0.6969], ["H", "2i", 0.3965, 0.439, 0.6645], ["H", "2i", 0.4162, 0.6503, 0.8177], ["H", "2i", 0.4879, 0.0762, 0.1825], ["H", "2i", 0.4517, 0.1744, 0.7873], ["H", "2i", 0.5194, 0.6368, 0.0901], ["O", "2i", 0.2936, 0.8873, 0.7058], ["N", "2i", 0.0318, 0.7114, 0.2219], ["N", "2i", 0.3154, 0.1914, 0.0664]], "relaxed_in": "r²SCAN+rVV10", "starting_structure": "a measured one from the Crystallography Open Database"}, "values": {"filled_shells": {"C 2p": {"electrons_per_atom": 2.8, "centre_eV": -4.79, "lower_mark_eV": -9.4, "upper_mark_eV": -1.1}, "H 1s": {"electrons_per_atom": 0.7, "centre_eV": -5.37, "lower_mark_eV": -9.7, "upper_mark_eV": -2.2}, "O 2p": {"electrons_per_atom": 4.6, "centre_eV": -3.04, "lower_mark_eV": -6.4, "upper_mark_eV": -0.3}, "N 2p": {"electrons_per_atom": 3.6, "centre_eV": -3.34, "lower_mark_eV": -9.1, "upper_mark_eV": -0.6}}, "shares_within_0.3_eV_of_the_valence_band_top_percent": {"C 2p": 69, "O 2p": 16, "N 2p": 8, "H 1s": 4, "the rest": 3}, "shares_within_0.3_eV_of_the_conduction_band_bottom_percent": {"C 2p": 77, "O 2p": 17, "H 1s": 1, "N 2p": 1, "the rest": 4}, "shares_of_the_highest_filled_state_percent": {"C 2p": 89, "O 2p": 4, "H 1s": 3, "N 2p": 3, "the rest": 1}, "shares_of_the_lowest_empty_state_percent": {"C 2p": 76, "O 2p": 17, "H 1s": 2, "N 2p": 1, "the rest": 4}}, "ground_state": {"method": "r²SCAN+rVV10", "program": "our DFT code", "energy_above_hull_meV_per_atom": 209, "magnetic_order": "none"}, "notes_on_the_results": {"notes": ["The remaining notes are on the crystal's structure and ground state.", "Its volume ends 5% smaller than in the measured structure from which it began. The calculation leaves out thermal and zero-point expansion."]}, "run_times": {"this_property": ["Our DFT code, r²SCAN+rVV10 single point with density of states (74 atoms, 36 k-points, 336-point k-mesh for the density of states): 2.9 min on 16 vCPUs (AMD EPYC)."]}}